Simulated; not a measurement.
{"formula": "CeRu2Al10", "space_group": "Cmcm", "property": "electric field gradients and quadrupole couplings", "method": {"name": "r²SCAN", "program": "dft", "known_error": "In our tests on 74 crystals, none a known magnet or with a U, 83 quadrupole couplings lay typically 10% from the measured ones, but small ones can be far off, and in four salts with nearly degenerate d orbitals Fe's Mössbauer splittings were mostly 1.6 to 3 times too large."}, "notes": ["The gradients are for atoms at rest. Vzz is the tensor's principal value of largest size. A coupling is the size of eQVzz/h, for the isotope's tabulated quadrupole moment Q (Stone, IAEA, INDC(NDS)-0833, 2021). A site's number counts its element's sites in the structure's order.", "Spin–orbit coupling is left out, which can move the gradients at and beside Ce. In our tests it moved some heavy elements' by next to nothing, and Bi's in Bi₂Se₃ by over half.", "The remaining notes are on the crystal's structure and ground state.", "r²SCAN leaves the 4f electron of trivalent Ce at the Fermi level, which can make an insulator a metal. A partly filled 4f shell has several states in r²SCAN, and a calculation can end in one that is up to 0.1 eV per atom above the lowest.", "r²SCAN can give a metal moments that are too large, or that the real one lacks, and can choose the wrong order."], "caution": "Some of these results are doubtful; see the notes after them.", "values": {"sites": {"Ce": {"Vzz_1e21_V_per_m2": null}, "Ru": {"Vzz_1e21_V_per_m2": 2.36, "asymmetry": 0.54, "isotope": "101Ru", "quadrupole_coupling_size_MHz": 26.2, "highest_NQR_line_MHz": 7.49}, "Al1": {"Vzz_1e21_V_per_m2": -3.88, "asymmetry": 0.01, "Vzz_axis": "along b (towards a neighbouring Ru)", "isotope": "27Al", "quadrupole_coupling_size_MHz": 13.8, "highest_NQR_line_MHz": 4.13}, "Al2": {"Vzz_1e21_V_per_m2": 2.49, "asymmetry": 0.04, "Vzz_axis": "at 84° to its shortest bond (to Ru)", "isotope": "27Al", "quadrupole_coupling_size_MHz": 8.83, "highest_NQR_line_MHz": 2.65}, "Al3": {"Vzz_1e21_V_per_m2": 3.15, "asymmetry": 0.08, "isotope": "27Al", "quadrupole_coupling_size_MHz": 11.2, "highest_NQR_line_MHz": 3.35}, "Al4": {"Vzz_1e21_V_per_m2": -0.74, "asymmetry": 0.8, "Vzz_axis": "along a (towards a neighbouring Al)", "isotope": "27Al", "quadrupole_coupling_size_MHz": 2.61, "highest_NQR_line_MHz": 0.714}, "Al5": {"Vzz_1e21_V_per_m2": 2.86, "asymmetry": 0.6, "Vzz_axis": "along a", "isotope": "27Al", "quadrupole_coupling_size_MHz": 10.1, "highest_NQR_line_MHz": 2.87}}}, "structure": {"cell": {"a": 9.054, "b": 10.264, "c": 9.118}, "sites": [["Ce", "4c", 0, 0.1228, 0.25], ["Ru", "8d", 0.25, 0.25, 0], ["Al", "8e", 0.2276, 0, 0], ["Al", "8f", 0, 0.1611, 0.601], ["Al", "8f", 0, 0.3776, 0.0517], ["Al", "8g", 0.1488, 0.6299, 0.25], ["Al", "8g", 0.2276, 0.3647, 0.25]], "relaxed_in": "r²SCAN", "starting_structure": "a measured one from the Crystallography Open Database"}, "ground_state": {"method": "r²SCAN", "program": "dft", "energy_above_hull_meV_per_atom": 0, "magnetic_order": "antiferromagnetic"}, "notes_on_the_results": {"notes": ["In 10²¹ V/m², Vzz comes out as −4.45 (asymmetry 0.39) at Ce. That isn't given as a value, since the f shell may be partly filled, and this calculation can't be relied on for which of its orbitals are filled.", "By Löwdin's projections, Al1's p orbital along the axis of Vzz holds 0.80 electrons, and the two across it 0.64 each on average; Al3's p orbital along the axis of Vzz holds 0.61 electrons, and the two across it 0.76 each on average; Al5's p orbital along the axis of Vzz holds 0.64 electrons, and the two across it 0.78 each on average. These counts move charge from anions to cations, so they compare only between sites with like neighbours, and to about 0.03 electron. In our tests an imbalance of under 0.2 electron followed the gradient poorly.", "At Ru, a coarser mesh of k-points may change the gradient by up to a quarter, or by 0.04 × 10²¹ V/m² where it is small.", "The gradients are those of the magnetic state, whose order, uneven filling of the orbitals or slight distortion can give a site a gradient or an asymmetry that the structure's symmetry forbids. Where it makes a site's atoms differ, the largest is given. Vzz runs from +2.28 to +2.36 at Ru. An NQR line leaves out the hyperfine field of that order, which would split it."]}, "run_times": {"this_property": ["r²SCAN single point with electric field gradients (52 atoms, 135 k-points, spin-polarised): 13 min on 16 vCPUs (AMD EPYC).", "r²SCAN single point with electric field gradients (52 atoms, 72 k-points, spin-polarised): 8.7 min on 32 vCPUs (AMD EPYC).", "r²SCAN single point, with its SCF unconverged (52 atoms, 128 k-points, spin-polarised): 16 min on 16 vCPUs (AMD EPYC).", "r²SCAN single point (52 atoms, 128 k-points, spin-polarised): 25 min on 32 vCPUs (AMD EPYC).", "Together these used 25 vCPU-hours."]}}